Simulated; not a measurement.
{"formula": "Np2O(PO4)2", "space_group": "Cmce", "property": "band gap", "method": {"name": "HSE06, without phonons or spin–orbit coupling", "program": "dft", "known_error": "We have no test on such magnets, and in our tests on four magnetic dioxides of actinides HSE06 missed the measured gap by 0.3 eV on average."}, "notes": ["The least direct gap is taken within one spin.", "Spin–orbit coupling, which is left out, splits a partly filled f shell, and may change this gap markedly.", "Coordinates of k are in the reciprocal axes of the conventional cell.", "The remaining notes are on the crystal's structure and ground state.", "A partly filled 5f shell has several states in r²SCAN, and a calculation can end in one that is up to 0.1 eV per atom above the lowest, with another gap and another ranking of the magnetic orders.", "The ground state's moments on neptunium are the spins alone, without the orbital moments that spin–orbit coupling brings. The real moments on neptunium, and their order, may be quite different, or they may vanish.", "r²SCAN puts the filled 5f levels of neptunium too high and the empty ones too low, so the real gap may be much wider than r²SCAN's, as it was by 1.5 to 2 eV in our tests of three dioxides.", "r²SCAN can choose the wrong magnetic order, or give one to a crystal that really has none."], "caution": "The crystal's structure or ground state is in some doubt; see the notes after the results.", "structure": {"cell": {"a": 7.053, "b": 9.087, "c": 12.583}, "sites": [["Np", "8f", 0, 0.2068, 0.0694], ["P", "8f", 0, 0.1056, 0.358], ["O", "4a", 0, 0, 0], ["O", "8f", 0, 0.0604, 0.6252], ["O", "8f", 0, 0.1405, 0.2404], ["O", "16g", 0.1696, 0.1791, 0.4167]], "relaxed_in": "r²SCAN", "starting_structure": "a guess, made by putting other elements into another crystal's structure, and relaxing or resizing it with learned potentials"}, "values": {"band_gap_eV": 3.39, "gap_type": "indirect", "valence_top_at": "zone-boundary point k = (0.5, 0.5, 0.5)", "conduction_bottom_at": "Γ", "least_direct_gap_eV": 3.43, "least_direct_gap_at": "Γ", "band_gap_with_spin_orbit_eV": null}, "ground_state": {"method": "r²SCAN", "program": "dft", "energy_above_hull_meV_per_atom": 0, "band_gap_eV": 1.21, "band_gap_with_spin_orbit_eV": 1.13, "magnetic_order": "ferromagnetic", "kind_of_order_is_decided_in_this_method": false}, "notes_on_the_results": {"notes": ["Both edges belong to the majority spin.", "HSE06 with spin–orbit coupling isn't set up here for magnets. The change that the coupling makes in r²SCAN would leave a gap of 3.32 eV, but what it does to this partly filled shell there needn't hold in HSE06.", "The remaining notes are on the crystal's structure and ground state.", "The magnetic order is undecided, since the lowest states are too close to rank with confidence.", "The gap depends on the order: in r²SCAN and on the same k-points, another state, with opposed spins and no net moment, has a gap that is 0.11 eV wider."]}, "run_times": {"this_property": ["HSE06 single point with band energies, 2 runs (26 atoms, 18 k-points, bands at 4 k-points, spin-polarised): 6.4 to 8.3 min each on 16 vCPUs.", "PBEsol+U single point, 3 runs (26 atoms, 8 k-points, spin-polarised): 34 s to 2.9 min each on 4 vCPUs (Intel Xeon), summing to 5.3 min.", "PBEsol+U search for the lowest filling of the orbitals (26 atoms, 8 k-points, spin-polarised, light settings): 4.7 min on 4 vCPUs (Intel Xeon).", "Together these used 4.6 vCPU-hours."]}}